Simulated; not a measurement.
{"formula": "IrSiS", "space_group": "P2_1/c", "property": "refractive index and optical absorption", "method": {"name": "r²SCAN by independent particles, moved to HSE06's gap, without excitons, local fields, phonons or spin–orbit coupling", "program": "dft", "known_error": "In our tests on 54 crystals with direct gaps over 1.2 eV, it missed the refractive index measured below the gap by 3% on average, while Abbe numbers were about a quarter too high, and absorption near the edge was often only half the measured."}, "notes": ["If p, d or f levels of Ir form a band edge, spin–orbit coupling mixes them, which can shrink the spread between polarisations.", "The onsets share the error of HSE06's gap. In our tests on nine compounds of Pd, Pt or Ir without moments, none an oxide, fluoride or chloride, HSE06 missed the measured gap by 0.3 eV on average, either way.", "Coordinates of k are in the reciprocal axes of the conventional cell.", "The remaining notes are on the crystal's structure and ground state.", "The gap in r²SCAN is typically 20 to 30% too narrow, by our tests."], "caution": "Some of these results are doubtful; see the notes after them.", "structure": {"cell": {"a": 5.861, "b": 5.896, "c": 5.954, "beta": 111.6}, "sites": [["Ir", "4e", 0.2283, 0.005, 0.2079], ["Si", "4e", 0.1606, 0.1304, 0.8164], ["S", "4e", 0.3392, 0.6126, 0.1355]], "relaxed_in": "r²SCAN", "starting_structure": "a guess, made by putting other elements into another crystal's structure, and relaxing or resizing it with learned potentials"}, "values": {"refractive_index_at_long_wavelengths": 3.5, "electronic_permittivity": 12.3, "refractive_index_at_589_nm": 4.08, "refractive_index_at_589_nm_by_polarisation": {"at 3° from c": 3.96, "nearly perpendicular to the bc plane": 3.99, "along b": 4.28}, "birefringence_at_long_wavelengths": 0.137, "birefringence_at_589_nm": 0.319, "abbe_number": null, "onset_of_direct_absorption_at_1_per_μm_eV": 1.95, "onset_above_band_gap_eV": 0.13, "onset_of_direct_absorption_at_10_per_μm_eV": 2.45, "direct_absorption_at_589_nm_per_μm": 6.6, "efficiency_of_an_ideal_solar_cell_0.5_μm_thick_by_direct_absorption_percent": 21.9}, "ground_state": {"method": "r²SCAN", "program": "dft", "energy_above_hull_meV_per_atom": 0, "magnetic_order": "none"}, "notes_on_the_results": {"notes": ["Every transition is moved up by 0.49 eV, which makes the least direct gap 1.95 eV, as in HSE06. The band gap in HSE06 is 1.81 eV, and without phonons nothing is absorbed between the two.", "The transition across r²SCAN's least direct gap, at a point near k = (0.11, 0.45, −0.49), is allowed: its Kane energy 2|p|²/m is 1.19 eV, as a mean over polarisations.", "Some polarisation reaches 1 per μm at 1.95 eV, and at 2.31 eV all of them do, a spread of 0.36 eV. The first polarisation lies along b and the last at 39° from a, 90° apart.", "Up to 9 eV, the mean ε₂, smoothed, has a peak of 17 at 5.2 eV.", "Light of 589 nm lies above the direct gap, so the index there is the real part of a complex one, which we haven't tested and which can change fast with the wavelength. The mean index rises by 0.3565 from 656 to 486 nm, for an Abbe number of 8.6, which doesn't count, since the crystal absorbs at or near those wavelengths.", "Sunlight (AM1.5G) offers 19.3 mA/cm² above the band gap of 1.81 eV, of which a film 500 nm thick on a mirror, with no reflection at its front, absorbs 15.7 by direct transitions. With only the radiative loss of a perfect absorber with that gap, a film's efficiency would be 21.9%.", "Spin–orbit coupling, which is left out, narrows the least direct gap by 0.09 eV, and may move the onsets by as much."]}, "run_times": {"this_property": ["HSE06 single point with band energies (12 atoms, 80 k-points, bands at 8 k-points): 34 s on 16 vCPUs (AMD EPYC).", "r²SCAN single point with independent-particle optics, 2 runs (12 atoms, 96 k-points): 14 s (1 k-point for the optics, 37 empty bands) and 4.0 min (60 empty bands) on 4 vCPUs (AMD EPYC).", "Together these used 26 vCPU-minutes."]}}